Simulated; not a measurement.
{"formula": "ScSbSe3", "space_group": "R3m", "property": "lattice thermal conductivity", "of": {"temperature_K": 600}, "method": {"name": "the phonons' Boltzmann equation with three-phonon, four-phonon and isotope scattering, and wave-like tunnelling between branches, on forces from r²SCAN+rVV10", "program": "The DFT code, phono3py 4.13 and FourPhonon 1.3, with our own scripts for the force constants", "known_error": "In our test of r²SCAN+rVV10 near 300 K on 14 crystals of layers or chains, and none of molecules, it was typically a factor of 1.4 from the measured value, and mostly too high."}, "notes": ["The crystal is taken as perfectly ordered, and any mixing of its elements on one kind of site, as in a solid solution, would usually lower the conductivity, and greatly if their masses differ widely.", "The conductivity is a mean over directions, for the perfect lattice as it is at 0 K, whether or not that survives to this temperature.", "The force constants were fitted to the forces in 166 randomly displaced supercells, with Born charges found by perturbation theory with r²SCAN.", "Across weak bonds the value is the least sure: in three layered crystals, other random supercells moved it by 11 to 24%, and the ratio of the best direction to the worst by up to 37%.", "The strongest bonds set the cubic forces' share, which says little of a loosely held atom.", "The carriers' medians are weighted by the heat that each mode carries, and that of the free path needn't be the product of the other two. These medians follow whichever modes still carry the heat, so more scattering can raise them.", "The carriers' speed along a direction is only its part that way, and the figures that name no direction are of the mean.", "Branches are counted from the lowest at each wavevector.", "The phonons' mesh has 2,601 wavevectors, and a listed mode's share of the heat is that of all its equivalent wavevectors together. The modes nearest Γ also stand for the longer waves that the mesh misses, so their shares, and those of the lowest frequencies, depend on the mesh.", "Tunnelling between branches is in the conductivity, and is left out of the shares of the heat and of the medians.", "An element's sites are numbered in the order in which the structure lists them.", "Wavevectors q are in the reciprocal axes of the conventional cell.", "The values leave out spin–orbit coupling.", "The remaining notes are on the crystal's structure and ground state.", "Without spin–orbit coupling, a narrow gap in r²SCAN+rVV10 of a compound of Sb, Te, Hg or Tl can be too wide as well as too narrow.", "With spin–orbit coupling a gap in r²SCAN+rVV10 is usually too narrow, so it needn't be nearer the real one than the gap without."], "caution": "Some of these results are doubtful; see the notes after them.", "structure": {"cell": {"a": 3.935, "c": 28.501}, "sites": [["Sc", "3a", 0, 0, 0], ["Sb", "3a", 0, 0, 0.2031], ["Se", "3a", 0, 0, 0.38], ["Se", "3a", 0, 0, 0.6077], ["Se", "3a", 0, 0, 0.8157]], "relaxed_in": "r²SCAN+rVV10", "starting_structure": "a calculated one, made by putting other elements into a structure from the Materials Project or the Crystallography Open Database and relaxing it with the learned potential PET-OMat"}, "values": {"conductivity_W_per_m_K": 1.6, "conductivity_by_axis_W_per_m_K": {"a": 2.0, "b": 2.0, "c": 0.71}, "isotopically_pure_conductivity_W_per_m_K": 1.6, "conductivity_in_100_nm_grains_W_per_m_K": 1.2, "conductivity_by_axis_within_one_100_nm_grain_W_per_m_K": {"a": 1.6, "b": 1.6, "c": 0.41}, "frequency_below_which_heat_is_carried_in_100_nm_grains_cm-1": {"50%": 47, "90%": 104}, "percent_of_heat_by_the_lowest_three_branches_in_100_nm_grains": 76, "lattice_thermal_diffusivity_mm2_per_s": 0.97, "isochoric_heat_capacity_MJ_per_m3_K": 1.61, "heat_carriers": {"median_free_path_nm": 20, "median_speed_km_per_s": 2.0, "median_lifetime_ps": 7.4, "percent_of_heat_capacity_that_carries_half_the_heat": 0.9}, "heat_carriers_along_the_best_direction": {"median_speed_km_per_s": 1.6, "median_lifetime_ps": 6.2, "percent_of_heat_capacity_that_carries_half_the_heat": 0.88}, "heat_carriers_along_the_worst_direction": {"median_speed_km_per_s": 1.6, "median_lifetime_ps": 39, "percent_of_heat_capacity_that_carries_half_the_heat": 0.05}, "frequency_below_which_heat_is_carried_cm-1": {"50%": 37, "90%": 96}, "percent_of_heat_by_frequency_cm-1": {"0 to 20": 19, "20 to 40": 34, "40 to 60": 16, "60 to 80": 12, "80 to 100": 10, "100 to 120": 3, "120 to 140": 2, "over 140": 4}, "percent_of_heat_by_branch": {"1": 26, "2": 26, "3": 29, "4": 5, "5": 3, "6": 4, "7 to 15": 6}, "modes_that_carry_the_most_heat": [{"branch": 3, "at": "q = (1/17, 0, 0)", "equivalent_wavevectors": 6, "frequency_cm-1": 24, "speed_km_per_s": 4.2, "lifetime_ps": 20, "percent_of_heat": 3.9}, {"branch": 3, "at": "q = (1/17, 0, 1/3)", "equivalent_wavevectors": 6, "frequency_cm-1": 25, "speed_km_per_s": 3.9, "lifetime_ps": 25, "percent_of_heat": 3.3}, {"branch": 3, "at": "q = (0, 0, 1/3)", "equivalent_wavevectors": 2, "frequency_cm-1": 13, "speed_km_per_s": 3.2, "lifetime_ps": 120, "percent_of_heat": 3.0}, {"branch": 1, "at": "q = (1/17, 0, 0)", "equivalent_wavevectors": 6, "frequency_cm-1": 11, "speed_km_per_s": 2.1, "lifetime_ps": 58, "percent_of_heat": 2.8}, {"branch": 1, "at": "q = (0, 1/17, 1/3)", "equivalent_wavevectors": 6, "frequency_cm-1": 14, "speed_km_per_s": 2.0, "lifetime_ps": 77, "percent_of_heat": 2.7}, {"branch": 3, "at": "q = (0, 1/17, 1/3)", "equivalent_wavevectors": 6, "frequency_cm-1": 27, "speed_km_per_s": 3.9, "lifetime_ps": 15, "percent_of_heat": 2.1}, {"branch": 1, "at": "q = (1/17, 0, 1/3)", "equivalent_wavevectors": 6, "frequency_cm-1": 16, "speed_km_per_s": 2.3, "lifetime_ps": 40, "percent_of_heat": 1.8}, {"branch": 2, "at": "q = (0, 1/17, 1/3)", "equivalent_wavevectors": 6, "frequency_cm-1": 15, "speed_km_per_s": 2.2, "lifetime_ps": 41, "percent_of_heat": 1.8}], "heat_capacity_weighted_anharmonic_linewidth_percent_of_frequency": 5.9, "cubic_forces_at_classical_thermal_displacements_percent_of_harmonic": 26, "four_phonon_percent_of_heat_carrying_phonons_scattering": 11, "tunnelling_percent_of_conductivity": 12}, "ground_state": {"method": "r²SCAN+rVV10", "program": "dft", "energy_above_hull_meV_per_atom": 41, "magnetic_order": "none"}, "notes_on_the_results": {"notes": ["The conductivity would be 12% higher without four-phonon scattering, and 3% lower in the relaxation-time approximation.", "Our own correction for the longest sound waves, which phono3py's mesh samples poorly, gives 9% of the conductivity.", "The grains' walls are taken to scatter every phonon. The conductivity in grains includes 0.18 W/(m K) of tunnelling, which was calculated again with the walls' scattering added to the modes' widths. The values by axis within one grain include tunnelling.", "Tunnelling isn't calculated again for the mean values without four-phonon scattering and with one isotope of each element, but is held at 0.18 W/(m K).", "By the fitted force constants, the lowest optical mode at Γ is 55 cm⁻¹, moving the atoms mostly perpendicular to c, with 45% of its kinetic energy on Se (29% on Se1), 42% on Sb and 13% on Sc; and the lowest mode of the waves that double the cell, at q = (0, 0, 3/2), is 20 cm⁻¹, moving the atoms mostly perpendicular to c, with 52% of its kinetic energy on Se (20% on Se3 and 17% on Se2) and 39% on Sb. Under 40 cm⁻¹ the fit can be off by tens of cm⁻¹, and can hide a weak instability. A mode can be low because its atoms are heavy, so these shares needn't show which atom is held most loosely.", "At 600 K its phonons are strongly damped. Heat then also shifts their frequencies, which is left out, and can change the value by a third or more.", "A separate calculation of its harmonic spectrum, by frozen waves, found no imaginary mode at its own wavevectors.", "The remaining notes are on the crystal's structure and ground state.", "Another structure of this formula, one from Alexandria in space group P2_1/m, lies 14 meV per atom below the crystal."]}, "run_times": {"this_property": ["Drawing of randomly displaced supercells: 1 s on 4 vCPUs (Intel Xeon).", "r²SCAN+rVV10 single point, 94 runs: from 7 s (30 atoms, 10 k-points) to 30 s (30 atoms, 36 k-points) on 16 vCPUs (AMD EPYC), summing to 17 min.", "r²SCAN+rVV10 single point, 76 runs: from 17 s (20 atoms, 15 k-points) to 26 s (25 atoms, 10 k-points) on 4 vCPUs (AMD EPYC), summing to 28 min.", "r²SCAN DFPT permittivity and Born charges with their ground state (5 atoms, 242 k-points, further k-points of its own for the field's response): 21 s on 16 vCPUs (AMD EPYC).", "phono3py and FourPhonon, phonon Boltzmann transport with three-phonon scattering and randomly sampled four-phonon processes, after a fit of force constants to given forces (5 atoms, 2,601 three-phonon q-points): 7.3 min on 16 vCPUs (AMD EPYC).", "Together these used 8.5 vCPU-hours."]}}